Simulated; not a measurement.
{"material": "amorphous C₆₇H₃₃ at 2.654 g/cm³", "nominal_atomic_percent": {"C": 67.0, "H": 33.0}, "how_its_cells_were_made": "Learned potentials (NEPs) cooled 6 melts of about 129 atoms (starting temperature 4000 K) at 8.8 to 140 K/ps, at the stated density. Of several coolings of each, the amorphous one of lowest energy was annealed by the learned potential PET-MAD. The amorphous ones were 6 from NEP89. VASP, in r²SCAN+rVV10 without spin, then relaxed each glass's atoms at 0 K. Springs hindered gas molecules from forming while it was hot. The density is an input. So fast a quench leaves far more dangling bonds than a real film has, and the composition may really crystallise or unmix.", "cell": "Number 4 of 6. One cell's values scatter about the glass's.", "atoms_in_the_cell": {"C": 86, "H": 42}, "structure": {"method": "A learned potential's quench, last relaxed in r²SCAN+rVV10 by our DFT code.", "cubic_cell_side_angstrom": 8.762, "positions_angstrom": {"C": [[5.69, 0.23, 6.1], [5.15, 3.14, 0.73], [5.75, 7.15, 4.13], [1.08, 4.83, 6.54], [7.26, 2.62, 6.23], [2.28, 6.78, 7.87], [3.39, 3.4, 6.87], [7.86, 1.54, 6.82], [7.88, 3.9, 0.82], [4.94, 0.84, 1.4], [0.76, 0.38, 8.43], [8.15, 7.14, 3.08], [5.62, 5.12, 8.32], [4.32, 2.27, 7.26], [6.02, 2.5, 5.34], [8.13, 2.02, 2.33], [5.44, 4.56, 1.02], [7.96, 5.84, 8.37], [4.73, 7.88, 8.2], [8.43, 8.21, 0.13], [1.43, 6.2, 0.27], [1.31, 2.62, 7.67], [2.12, 2.78, 6.4], [0.52, 2.36, 1.4], [3.71, 1.49, 4.98], [3.66, 2.45, 3.77], [7.1, 8.54, 8.22], [2.29, 5.95, 2.71], [7.17, 5.13, 4.23], [2.34, 2.06, 8.69], [0.2, 8.03, 4.0], [7.84, 2.43, 0.97], [4.88, 6.17, 4.9], [3.08, 3.87, 3.93], [1.61, 3.83, 4.21], [0.8, 4.1, 7.84], [0.05, 6.73, 0.08], [7.2, 4.24, 3.19], [5.45, 8.57, 4.64], [2.3, 5.62, 6.78], [0.28, 1.53, 7.56], [3.77, 6.72, 8.35], [4.81, 7.92, 6.71], [6.12, 0.64, 3.62], [4.61, 6.59, 2.04], [8.14, 4.35, 8.12], [6.18, 2.1, 3.87], [2.25, 6.65, 1.44], [3.66, 6.41, 1.01], [5.45, 0.08, 2.4], [2.41, 1.47, 5.79], [2.74, 0.42, 6.88], [5.01, 2.24, 1.7], [5.28, 7.46, 2.73], [0.58, 3.95, 1.34], [0.06, 5.68, 5.91], [1.43, 4.67, 0.29], [3.54, 8.24, 6.05], [4.28, 5.22, 1.8], [2.46, 6.79, 3.73], [7.29, 3.95, 6.87], [3.42, 4.72, 7.12], [3.85, 0.01, 4.67], [6.89, 4.67, 1.72], [4.93, 1.65, 5.98], [6.14, 7.48, 8.59], [3.09, 4.63, 2.61], [6.58, 6.25, 6.51], [5.13, 6.45, 6.34], [5.02, 2.68, 3.12], [1.24, 1.01, 5.02], [7.49, 2.79, 3.44], [2.76, 8.25, 3.65], [1.26, 3.66, 5.62], [5.92, 3.98, 7.42], [4.44, 5.66, 7.57], [7.08, 6.53, 3.89], [7.13, 0.24, 6.74], [1.7, 8.28, 7.5], [4.15, 0.31, 0.2], [7.4, 5.13, 5.83], [5.42, 2.76, 8.11], [6.62, 6.19, 8.02], [1.43, 1.27, 0.79], [3.44, 1.25, 7.98], [1.4, 0.19, 3.78]], "H": [[8.07, 0.96, 2.45], [1.26, 0.85, 2.95], [1.97, 0.7, 1.53], [5.18, 3.75, 3.14], [2.47, 4.41, 0.33], [0.05, 6.66, 6.37], [7.78, 8.36, 6.16], [2.93, 7.38, 5.92], [7.4, 1.78, 0.29], [0.52, 7.43, 4.83], [3.88, 6.29, 4.55], [2.03, 7.7, 1.59], [3.14, 8.48, 2.67], [5.31, 4.12, 6.56], [2.63, 6.0, 5.84], [0.27, 3.22, 5.64], [1.2, 3.02, 3.62], [3.31, 8.63, 0.72], [7.11, 5.72, 1.67], [2.32, 6.37, 4.69], [6.69, 0.61, 0.01], [3.01, 1.96, 3.04], [0.56, 1.8, 4.77], [0.0, 6.38, 2.61], [8.1, 2.76, 4.34], [2.63, 3.91, 1.95], [6.16, 1.97, 8.1], [7.05, 7.13, 6.16], [5.17, 5.16, 4.65], [8.26, 8.48, 1.17], [0.67, 0.42, 5.7], [0.42, 5.82, 4.91], [5.64, 3.5, 5.21], [3.6, 4.37, 4.72], [7.68, 7.73, 2.3], [7.13, 0.28, 3.6], [8.23, 8.69, 4.46], [0.65, 4.39, 2.31], [1.12, 4.72, 3.86], [1.01, 8.01, 6.7], [2.84, 2.83, 0.49], [6.24, 7.38, 0.89]]}}, "density": {"method": "It's an input.", "g_per_cm3": 2.65}, "pressure": {"method": "The static pressure at that density, in r²SCAN+rVV10 by our DFT code.", "known_error": "It was within 1.5 GPa of VASP's in 19 films. It depends on the quench, and isn't a prediction of a deposited film's stress.", "caution": "Some of these results are doubtful; see the notes after them.", "gpa": 23.1, "notes_on_the_results": {"caution": ["At this density the quenched network is strongly compressed, so the values below aren't those of a film that is free of stress."]}}, "thermal_conductivity": {"method": "Calculated by the harmonic theory of Allen and Feldman, in r²SCAN+rVV10 without spin, by our plane-wave PAW DFT code. That relaxed the cell's atoms again at its volume, to 0.003 eV/Å, and found its force constants by perturbation theory, at 500 eV and the k-point (¼, ¼, ¼). They were interpolated to 4×4×4 wavevectors. The long-ranged forces of the Born charges are left out in this cell, where the filled and empty levels at that k-point, which may be a defect's, lie within 0.5 eV, and the levels there are smeared by 0.05 eV. A mode's diffusivity sums its couplings to the others by the heat flux, and we gave that sum's delta function a Gaussian's standard deviation of 2.9 meV, which is four spacings of the lower half of the modes. The modes have Bose–Einstein statistics, and the structure is frozen at every temperature. Anharmonicity, the long free paths of sound waves, any electrons' heat and a film's interfaces are left out.", "known_error": "It failed its check, and can read far too low. For 17 films of silicon nitride, silicon and carbon at room temperature, it gave a median 0.7 of the measured value, and 0.4 to 1.0 for eight in ten. It told them apart no better than one constant does. Hydrogenated silicon came out at a third of the measured value, and a bulk diamond-like carbon at under a tenth. Three carbon films read 0.8 to 1.5 at room temperature, and 0.4 to 0.9 at 100 K.", "cautions": ["Some of these results are doubtful; see the notes after them."], "at_300_k_w_per_m_k": 1.69, "along_x_y_and_z_at_300_k_w_per_m_k": [1.58, 1.91, 1.58], "by_temperature_w_per_m_k": {"100 K": 0.407, "150 K": 0.755, "200 K": 1.1, "250 K": 1.42, "300 K": 1.69, "400 K": 2.12, "500 K": 2.42, "600 K": 2.63}, "notes_on_the_results": {"cautions": ["In this cell, halving or doubling the Gaussian changes the value at 300 K by 14%.", "In this cell, halving or doubling the Gaussian changes the value at 100 K by 43%."]}}, "run_times": ["r²SCAN+rVV10 relaxation, perturbation theory and Allen–Feldman sums in our DFT code (128 atoms): 300 s on 16 vCPUs (AMD EPYC)."]}